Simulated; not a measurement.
{"series": "A radical breaks one of a surface atom's bonds (the etchant: H; the surface: amorphous SiO₂ with 4.1 F per nm²; the site: 2; the atom's end groups at first: F₂; the atom that the radical attacks: its neighbour; the kind of bond: one to the solid; the earlier steps' gas: HF)", "what_changes": "the number of earlier steps on that atom", "about": "These values are gathered from the members' own records, and the series may have further members that aren't given here. A pair of members is compared in the methods that have both. The methods disagree on it if two put it in opposite orders, each by more than any stated margin, and it's otherwise too close to tell if one is within that margin. Signs are counted likewise. A percentage is null where the mean size is within the margin. Agreement between methods doesn't show that they're right.", "quantities": [{"quantity": "the adsorption energy, in eV", "methods_and_checks": ["Plane-wave PAW DFT on slabs in VASP 6.6.1, with no zero-point terms. A learned potential proposed the structures, r²SCAN+rVV10 converged them, and any other method is a single point on those. For five abstractions of H from silanes and germane by H or Br atoms in the gas, whose measured activation energies are 0.03 to 0.22 eV, r²SCAN+rVV10 and HSE06-D3(BJ) gave no barrier, and CCSD(T) on r²SCAN+rVV10's paths was 67% too low, so all missed our mark. The highest step of one atom's removal didn't predict the measured activation energies of eight whole etches of Si and SiO₂, and missed our mark. Three of those, all by halogens or their atoms, had a stage for which no path to a stable product was found, and the other five were off by 0.8 eV on average (about 80%). These checks, and any counts of repeated searches, are from calculations in our DFT code, another code. The quickest 26 of 28 steps that were searched afresh in both codes had the same sort of outcome, though in one a search found only a part of the path. Their r²SCAN+rVV10 barriers and other energies differed by a mean 0.018 eV (under 2%), and by at most 0.05 eV but for two reaction energies (0.13 and 0.28 eV), whose searches probably found different products. The other 2 weren't compared. RPBE has no dispersion term, so can put a state that dispersion binds, as it does a large adsorbed molecule, far too high. The methods' agreement is therefore also counted without it."], "members": [{"member": "0, (*O)₂SiF₂, bond to *O (a back bond)", "note": "Its own record lists a doubt.", "r²SCAN+rVV10": -0.11, "HSE06-D3(BJ)": -0.05, "rev-vdW-DF2": -0.11, "RPBE": 0.11}, {"member": "1, (*O)SiF₃, bond to *O (a back bond)", "note": "Its own record lists a doubt.", "r²SCAN+rVV10": -0.05, "HSE06-D3(BJ)": -0.01, "rev-vdW-DF2": -0.04, "RPBE": 0.05}], "agreement": {"margin": 0.03, "all methods but RPBE": {"on_each_member's_sign": {"agree": 1, "disagree": 0, "too_close_to_tell": 1}, "on_each_pair's_order": {"agree": 1, "disagree": 0}}, "all methods": {"on_each_member's_sign": {"agree": 0, "disagree": 2}, "on_each_pair's_order": {"agree": 0, "disagree": 1}}, "HSE06-D3(BJ) against r²SCAN+rVV10": {"on_each_member's_sign": {"agree": 1, "disagree": 0, "too_close_to_tell": 1}, "on_each_pair's_order": {"agree": 1, "disagree": 0}, "mean_difference": 0.05, "mean_absolute_difference_as_percent_of_the_mean_size": 62.5, "mean_absolute_difference_in_changes_between_members_as_percent_of_their_mean_size": 33.3}, "rev-vdW-DF2 against r²SCAN+rVV10": {"on_each_member's_sign": {"agree": 2, "disagree": 0}, "on_each_pair's_order": {"agree": 1, "disagree": 0}, "mean_difference": 0.005, "mean_absolute_difference_as_percent_of_the_mean_size": 6.3, "mean_absolute_difference_in_changes_between_members_as_percent_of_their_mean_size": 16.7}, "RPBE against r²SCAN+rVV10": {"on_each_member's_sign": {"agree": 0, "disagree": 2}, "on_each_pair's_order": {"agree": 0, "disagree": 1}, "mean_difference": 0.16, "mean_absolute_difference_as_percent_of_the_mean_size": 200.0, "mean_absolute_difference_in_changes_between_members_as_percent_of_their_mean_size": 200.0}}}]}